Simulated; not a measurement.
{"material": "amorphous Ho₀.₆Dy₀.₄O₁.₅ on GaN", "family": "amorphous insulators on GaN and silicon carbide", "design": {"channel": "GaN", "host": "Ho", "guest": "Dy", "share": 0.4, "nitrogen": 0}, "what": "one cell of amorphous Ho₀.₆Dy₀.₄O₁.₅", "formula": "Dy16Ho24O60", "method": "Quenched from the melt with the learned potential PET-MAD, which also gave the vibrations, and relaxed with its cell in r²SCAN (our DFT code). The gap with vibrations is from one snapshot, so its difference from the gap at rest is noisy. A gap is at Γ. It passes over one filled level for every 20 anions, and up to as many empty ones that are spread over fewer than ten atoms. The optical permittivity is from r²SCAN in VASP.", "check_against_measurements": {"summary": "Barriers for holes were compared with 18 photoemission values from three groups, mostly of simple oxides on GaN. A change of insulator within one group's values was 0.63 eV off, against 1.03 eV for predicting no change, but among the metal oxides alone it was hardly better than predicting no change. Barriers for electrons failed the same check (1.6 eV off, no better than no change), and oxynitrides, the interface's own dipole and the other properties are unchecked.", "properties": {"barrier for holes": {"bar": "missed, with an error in a change of 0.63 eV, where 0.5 was allowed and predicting no change gives 1.03", "least_change_taken_as_resolved": "0.65 eV"}}, "failed": {"barrier for electrons": "an error in a change of 1.63 eV, against a bar of 0.50 and 1.60 for predicting no change"}}, "known_limit": "Against 12 measured cases on GaN and SiC, ten of this method's conduction edges were within about 0.8 eV, as often high as low. MgO's was about 3 eV too low, and that of an oxide of Al and Ti 1.5 eV too high. So a change in the barrier for electrons between insulators was no better than predicting none. Where our DFT code holds a lanthanide's 4f shell in the core, it uses pslibrary's PAW files with an added f projector. That projector was set by agreement with VASP, so a repeat in VASP isn't wholly independent.", "caveats": ["The learned potential treated Dy as Y. DFT has Dy with its 4f shell in the core, so the edges leave out any 4f levels.", "The learned potential treated Ho as Y. DFT has Ho with its 4f shell in the core, so the edges leave out any 4f levels.", "By our own rule, a cell is partly crystallised if its cations' strongest Bragg peak is over half a perfect crystal's. Glassy ones have 0.15 to 0.4 of it, and some lie between.", "The hybrid's gaps of these glasses can miss those of real films by about 2 eV either way. Silica's is 9.9 eV against a measured 8.9 (Afanas'ev and Stesmans, 2000), and MgO's barriers on GaN are 2.3 eV for holes and 0.1 for electrons, against a measured 1.2 and 2.8 (Supardan and colleagues, 2019)."], "quench_ps": 13.8, "partly_crystallised": false, "density_g_cm3": 8.455, "optical_permittivity_zz": 3.859, "gap_ev": {"r2scan": 3.903, "hse06": 4.894, "dielectric_dependent_pbe0": 5.706, "dielectric_dependent_pbe0_with_vibrations": 5.541}, "cations": {"Dy": {"anions_around": 6.062, "median_bond_angstrom": 2.274}, "Ho": {"anions_around": 6.125, "median_bond_angstrom": 2.267}}, "largest_force_left_ev_angstrom": 0.042, "structure_from_learned_potential": {"lattice_angstrom": [[11.491, 0.0, 0.0], [0.0, 11.491, 0.0], [0.0, 0.0, 11.491]], "sites_fractional": [["O", 0.6251, 0.091, 0.9605], ["Dy", 0.157, 0.8893, 0.337], ["Ho", 0.2605, 0.3022, 0.0397], ["Dy", 0.8865, 0.0063, 0.4044], ["O", 0.3651, 0.9603, 0.9571], ["O", 0.3423, 0.4677, 0.1121], ["O", 0.916, 0.6137, 0.1949], ["Dy", 0.9383, 0.7727, 0.6038], ["Dy", 0.7718, 0.2215, 0.8992], ["Ho", 0.264, 0.6518, 0.1934], ["O", 0.8821, 0.1225, 0.7875], ["O", 0.1282, 0.6436, 0.8092], ["Dy", 0.9456, 0.9712, 0.8905], ["Ho", 0.5478, 0.2292, 0.1017], ["O", 0.9184, 0.4044, 0.4191], ["O", 0.435, 0.7502, 0.5825], ["O", 0.6688, 0.2591, 0.734], ["O", 0.97, 0.0757, 0.5602], ["Ho", 0.2968, 0.3439, 0.6024], ["O", 0.84, 0.6515, 0.4847], ["Ho", 0.5687, 0.4865, 0.4049], ["Dy", 0.3114, 0.4052, 0.3009], ["O", 0.181, 0.5537, 0.3468], ["O", 0.617, 0.5674, 0.599], ["O", 0.1744, 0.3856, 0.8752], ["Ho", 0.6131, 0.022, 0.3362], ["O", 0.8543, 0.8724, 0.7553], ["Ho", 0.02, 0.4698, 0.2723], ["O", 0.6473, 0.6656, 0.3504], ["Dy", 0.9959, 0.5056, 0.8083], ["O", 0.7886, 0.8826, 0.5335], ["O", 0.1254, 0.8262, 0.6173], ["Ho", 0.2602, 0.5567, 0.9112], ["O", 0.9841, 0.8375, 0.3911], ["O", 0.3142, 0.7847, 0.349], ["O", 0.1522, 0.224, 0.6554], ["O", 0.8825, 0.098, 0.0342], ["Dy", 0.8145, 0.4829, 0.5748], ["O", 0.432, 0.3525, 0.457], ["O", 0.9605, 0.3806, 0.6608], ["O", 0.3251, 0.9746, 0.7097], ["Ho", 0.017, 0.2639, 0.5132], ["Ho", 0.5716, 0.2203, 0.5582], ["O", 0.7254, 0.1156, 0.4656], ["Ho", 0.2021, 0.9815, 0.0487], ["O", 0.4353, 0.6908, 0.1096], ["Dy", 0.4219, 0.9449, 0.5492], ["O", 0.2001, 0.2929, 0.4335], ["O", 0.1413, 0.3375, 0.1953], ["Dy", 0.5001, 0.764, 0.2789], ["O", 0.6892, 0.3588, 0.4775], ["O", 0.3539, 0.7241, 0.8615], ["Ho", 0.7763, 0.2857, 0.3212], ["O", 0.5938, 0.7664, 0.8207], ["O", 0.8417, 0.8437, 0.0054], ["O", 0.9404, 0.1736, 0.3327], ["O", 0.326, 0.5288, 0.6378], ["O", 0.4571, 0.5094, 0.8821], ["O", 0.5694, 0.0327, 0.6616], ["Dy", 0.7699, 0.0311, 0.6568], ["O", 0.377, 0.2355, 0.1974], ["O", 0.4671, 0.102, 0.4294], ["O", 0.1466, 0.5904, 0.0624], ["O", 0.4277, 0.244, 0.694], ["O", 0.2492, 0.0042, 0.4651], ["Ho", 0.2943, 0.1458, 0.3481], ["Ho", 0.8328, 0.7331, 0.3141], ["Ho", 0.0139, 0.7207, 0.0522], ["Ho", 0.2969, 0.6491, 0.49], ["O", 0.8659, 0.6196, 0.714], ["Dy", 0.1465, 0.0291, 0.6281], ["Ho", 0.7341, 0.9833, 0.0915], ["O", 0.1337, 0.1624, 0.0064], ["Dy", 0.5255, 0.3455, 0.8272], ["O", 0.6788, 0.6162, 0.0169], ["Dy", 0.4501, 0.0755, 0.8184], ["O", 0.6806, 0.1486, 0.209], ["O", 0.9103, 0.3549, 0.9171], ["Dy", 0.8135, 0.4774, 0.0494], ["Ho", 0.7737, 0.7193, 0.8689], ["O", 0.1592, 0.8136, 0.1633], ["Ho", 0.0595, 0.2279, 0.8242], ["O", 0.4105, 0.5757, 0.3419], ["O", 0.0942, 0.8596, 0.9477], ["O", 0.8876, 0.3542, 0.1772], ["O", 0.5588, 0.9052, 0.158], ["O", 0.6075, 0.4063, 0.2244], ["O", 0.6452, 0.3581, 0.9862], ["Ho", 0.2075, 0.8236, 0.7949], ["O", 0.5538, 0.8708, 0.4262], ["O", 0.7779, 0.9179, 0.2708], ["O", 0.1081, 0.0343, 0.81], ["Ho", 0.008, 0.198, 0.154], ["Ho", 0.5298, 0.5197, 0.0725], ["Dy", 0.4858, 0.8154, 0.9769], ["O", 0.422, 0.2359, 0.944], ["Ho", 0.652, 0.7448, 0.5309], ["O", 0.9093, 0.6015, 0.9472], ["O", 0.1659, 0.0525, 0.2307], ["Ho", 0.4764, 0.6377, 0.7311]]}, "structure_after_r2scan": {"lattice_angstrom": [[11.412, -0.079, 0.015], [-0.079, 11.466, -0.216], [0.015, -0.216, 11.289]], "sites_fractional": [["O", 0.6236, 0.0842, 0.9554], ["Dy", 0.1601, 0.8938, 0.3397], ["Ho", 0.2601, 0.3054, 0.0372], ["Dy", 0.8889, 0.0035, 0.3992], ["O", 0.3649, 0.9623, 0.9598], ["O", 0.3359, 0.4721, 0.1095], ["O", 0.9132, 0.6129, 0.1948], ["Dy", 0.9433, 0.7685, 0.5972], ["Dy", 0.7715, 0.2197, 0.9043], ["Ho", 0.2611, 0.653, 0.1958], ["O", 0.8847, 0.1215, 0.7883], ["O", 0.1338, 0.6424, 0.8027], ["Dy", 0.946, 0.9708, 0.8903], ["Ho", 0.5449, 0.2374, 0.1096], ["O", 0.9181, 0.3991, 0.4234], ["O", 0.4403, 0.7486, 0.5822], ["O", 0.6714, 0.2516, 0.735], ["O", 0.9744, 0.07, 0.5599], ["Ho", 0.2965, 0.3457, 0.6048], ["O", 0.845, 0.6453, 0.4798], ["Ho", 0.5601, 0.4836, 0.4088], ["Dy", 0.3036, 0.4114, 0.3021], ["O", 0.1745, 0.5634, 0.3509], ["O", 0.6187, 0.5658, 0.6009], ["O", 0.1773, 0.3864, 0.8723], ["Ho", 0.6133, 0.016, 0.3305], ["O", 0.8569, 0.8691, 0.7507], ["Ho", 0.0131, 0.4751, 0.28], ["O", 0.6452, 0.6599, 0.3551], ["Dy", 0.9996, 0.5059, 0.809], ["O", 0.7925, 0.8767, 0.5269], ["O", 0.1459, 0.805, 0.5985], ["Ho", 0.2627, 0.5597, 0.911], ["O", 0.9846, 0.8342, 0.3857], ["O", 0.3167, 0.7899, 0.357], ["O", 0.1531, 0.2217, 0.6563], ["O", 0.8788, 0.1, 0.0356], ["Dy", 0.8144, 0.4815, 0.5742], ["O", 0.4254, 0.3461, 0.454], ["O", 0.9593, 0.3767, 0.6619], ["O", 0.3265, 0.9703, 0.7111], ["Ho", 0.0184, 0.26, 0.514], ["Ho", 0.5727, 0.2162, 0.5569], ["O", 0.7295, 0.1124, 0.4648], ["Ho", 0.2017, 0.9857, 0.0495], ["O", 0.4307, 0.6905, 0.1071], ["Dy", 0.4217, 0.9424, 0.5448], ["O", 0.1953, 0.2969, 0.4351], ["O", 0.1351, 0.3485, 0.1943], ["Dy", 0.498, 0.7564, 0.2845], ["O", 0.6831, 0.3566, 0.476], ["O", 0.3548, 0.7259, 0.8593], ["Ho", 0.7782, 0.279, 0.3252], ["O", 0.5966, 0.7654, 0.8216], ["O", 0.8423, 0.8443, 0.0039], ["O", 0.941, 0.1727, 0.3328], ["O", 0.3261, 0.5318, 0.6335], ["O", 0.4581, 0.5111, 0.8812], ["O", 0.5699, 0.0303, 0.6574], ["Dy", 0.7706, 0.0301, 0.654], ["O", 0.3695, 0.241, 0.1948], ["O", 0.4713, 0.0996, 0.4254], ["O", 0.144, 0.596, 0.0578], ["O", 0.428, 0.2441, 0.6907], ["O", 0.2542, 0.0139, 0.4666], ["Ho", 0.301, 0.1538, 0.3521], ["Ho", 0.8269, 0.733, 0.3145], ["Ho", 0.0139, 0.7259, 0.056], ["Ho", 0.28, 0.663, 0.5028], ["O", 0.8717, 0.6196, 0.7125], ["Dy", 0.1516, 0.0306, 0.6299], ["Ho", 0.7321, 0.9836, 0.0875], ["O", 0.1313, 0.165, 0.0067], ["Dy", 0.5281, 0.3454, 0.8276], ["O", 0.6786, 0.617, 0.0195], ["Dy", 0.4564, 0.0744, 0.8218], ["O", 0.6766, 0.1482, 0.2077], ["O", 0.9136, 0.3546, 0.9204], ["Dy", 0.8145, 0.4812, 0.0524], ["Ho", 0.7756, 0.7171, 0.868], ["O", 0.165, 0.8173, 0.1624], ["Ho", 0.0573, 0.2289, 0.8258], ["O", 0.4068, 0.5776, 0.3409], ["O", 0.0939, 0.8592, 0.9468], ["O", 0.8822, 0.3543, 0.1809], ["O", 0.5573, 0.9033, 0.1613], ["O", 0.5901, 0.4054, 0.2231], ["O", 0.6455, 0.3594, 0.9884], ["Ho", 0.2115, 0.8221, 0.7933], ["O", 0.5619, 0.8695, 0.4283], ["O", 0.7779, 0.9154, 0.2639], ["O", 0.1106, 0.0314, 0.8123], ["Ho", 0.0068, 0.2047, 0.1544], ["Ho", 0.5266, 0.5217, 0.0726], ["Dy", 0.4855, 0.8178, 0.9794], ["O", 0.4245, 0.2389, 0.9454], ["Ho", 0.6501, 0.7447, 0.5358], ["O", 0.9088, 0.6038, 0.9474], ["O", 0.1692, 0.0566, 0.2345], ["Ho", 0.4769, 0.6352, 0.7288]]}, "run_times": ["r²SCAN and HSE06 on the channel's crystal in our DFT code (4 atoms): 11 s on 16 vCPUs (Intel Xeon).", "melt, quench and vibrations of the glass with PET-MAD, 6 runs (100 atoms): 1,720 to 2,027 s each on 4 vCPUs (AMD EPYC).", "r²SCAN relaxation of the glass in our DFT code, 6 runs (100 atoms): 150 to 408 s each on 16 vCPUs (Intel Xeon).", "levels of the glass in our DFT code, once with HSE06 and twice with dielectric-dependent PBE0, 6 runs (100 atoms): 287 to 446 s each on 16 vCPUs (Intel Xeon).", "melt and quench of the insulator on the channel with PET-MAD, 10 runs (277 atoms): 789 to 1,380 s each on 16 vCPUs (AMD EPYC, Intel Xeon).", "r²SCAN relaxation of the stack in our DFT code, 10 runs (367 atoms): 320 to 744 s each on 16 vCPUs (AMD EPYC, Intel Xeon)."]}